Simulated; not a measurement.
{"formula": "ZnV2O6", "space_group": "C2/m", "property": "large polarons", "method": {"name": "r²SCAN, by Fröhlich's model and Feynman's solution of it, from the band masses, the Born charges and the vibrations at Γ", "program": "dft", "known_error": "In our tests on six simple semiconductors and halides, the electrons' coupling lay within 20% of the value that follows from measurements in five (listed by Devreese, arXiv:cond-mat/0004497) and was half of it in CuCl (whose measured phonon we took from memory), and holes, edges of d or f bands and compounds of Pb, Bi or Po weren't tested."}, "notes": ["Masses are in electron masses, at the polar phonons' energy from each band edge, and α is the Fröhlich coupling. The model leaves out short-range forces, which can trap a carrier whatever its α.", "Here k is in the reciprocal vectors of the cell that is given.", "The remaining notes are on the crystal's structure and ground state.", "A measured crystal that otherwise matches it is reported with a distortion to a lower symmetry, which the calculated one lacks.", "In our tests on thirteen oxides of pentavalent V, the gap in r²SCAN was from 13% narrower than the measured one to 30% wider, and more often wider."], "structure": {"cell": {"a": 9.265, "b": 3.478, "c": 6.632, "beta": 110.34}, "sites": [["Zn", "2a", 0, 0, 0], ["V", "4i", 0.1959, 0, 0.6607], ["O", "4i", 0.0379, 0, 0.7276], ["O", "4i", 0.3059, 0, 0.4325], ["O", "4i", 0.3458, 0, 0.8888]], "relaxed_in": "r²SCAN", "starting_structure": "a calculated one from the Materials Project"}, "values": {"electron_frohlich_coupling": 3.48, "electron_polaron_binding_meV": 224, "electron_polaron_mass_m_e": 8.9, "hole_frohlich_coupling": 2.61, "hole_polaron_binding_meV": 173, "hole_polaron_mass_m_e": 2.8, "mean_longitudinal_polar_phonon_meV": 63}, "ground_state": {"method": "r²SCAN", "program": "dft", "energy_above_hull_meV_per_atom": 4, "magnetic_order": "none"}, "notes_on_the_results": {"notes": ["ε∞ is 5.31 and ε₀ is 18.9, and 1/ε∞ − 1/ε₀, as a mean over directions, is 0.132. The longitudinal polar modes that screen most lie between 21 and 120 meV. One mean stands for them only roughly.", "Electrons, at a point near k = (0.53, 0.38, −0.52): the conductivity mass is 3.6, and α uses ⟨√m⟩² = 2.8. Summed over the polar modes, α is 3.48, and with a mean phonon of 61 meV the length √(ħ/2mω) is 4.7 Å. The polaron is bound by 224 meV, and its mass is 8.9. With the band's anisotropy, the coupling adds to the polaron's mass, to first order, as α = 4.14 would in a round band. By direction and band, the masses run from about 1.2 to 7.9 or more, so one mass stands for them only roughly. So heavy a carrier, with so short a length, may really be a small polaron, which this model doesn't describe. Many carriers would lie further from the edge than the band was followed, so the conductivity mass and the polaron's mass are rough. At 0.53 Å⁻¹ from this edge the band is still within 0.03 eV of it, where even the heaviest fitted mass would put it 0.14 eV away. So the band is flatter along that way than the model takes it to be, or has another valley there, and these carriers' values are rough. Another valley at the zone-boundary point k = (0, 0, 0.5), 0.10 eV further from the gap, is left out.", "Holes, at the zone-boundary point k = (0.5, 0.5, −0.5): the conductivity mass is 1.5, and α uses ⟨√m⟩² = 1.6. Summed over the polar modes, α is 2.61, and with a mean phonon of 64 meV the length √(ħ/2mω) is 6.1 Å. The polaron is bound by 173 meV, and its mass is 2.8. With the band's anisotropy, the coupling adds to the polaron's mass, to first order, as α = 3.00 would in a round band. By direction and band, the masses run from about 0.90 to 4.7 or more, so one mass stands for them only roughly.", "Each band within 0.12 eV of an edge is calculated out to 0.4 Å⁻¹ from it, and interpolated smoothly between the calculated directions. The conductivity mass is from the carriers' mean squared speed in those bands, by Boltzmann's weights. Their kT is set to two fifths of the phonons' energy, so that a parabolic band's current would be carried at that energy.", "For the coupling and the range of masses, a band is taken as a parabola in each direction, which understates α and the polaron's mass where it flattens further out. Where it doesn't reach the phonons' energy, the parabola is fitted where it comes nearest to that, and is rough. In the coupling, a split-off band counts by its Boltzmann factor at 300 K, or is left out if it's over 0.04 eV away and flat in some direction. A polaron's mass is the conductivity mass times the factor that Feynman's whole solution gives for the ellipsoid that best fits its band."]}, "run_times": {"this_property": ["r²SCAN DFPT Γ-point phonons, permittivity and Born charges with their ground state (9 atoms, 144 k-points, 576-point k-mesh for the field's response in a reduced basis): 6.8 min on 16 vCPUs (AMD EPYC).", "r²SCAN single point with band energies (9 atoms, 108 k-points, bands at 393 k-points): 11 s on 16 vCPUs (Intel Xeon).", "r²SCAN single point with band energies, 5 runs (9 atoms, 108 k-points): from 3 s (bands at 1 k-point) to 7 s (bands at 189 k-points) on 4 vCPUs (AMD EPYC), summing to 19 s.", "Together these used 1.9 vCPU-hours."]}}